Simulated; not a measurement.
{"formula": "Pd4AlSb", "space_group": "Pnma", "property": "Mössbauer parameters", "of": {"nucleus": "121Sb"}, "method": {"name": "r²SCAN", "program": "dft", "known_error": "In our tests its isomer shifts missed 16 measured ones by 0.5 mm/s on average, and its quadrupole couplings missed 83 measured ones of various elements, three of them Sb's, by 10% in the median."}, "notes": ["The parameters are for atoms at rest. Velocities are for the γ ray of 37.13 keV. The coupling is eQVzz, for the ground level's tabulated quadrupole moment Q of −543 mb (Stone, IAEA, INDC(NDS)-0833, 2021).", "The isomer shift is against InSb, from the density at the nucleus by a straight line that is fitted to the measured shifts of 16 sites. In our tests that line put InSb itself at +0.47 mm/s, and not at zero. How well it ranks similar crystals hasn't been tested.", "Spin–orbit coupling is left out, which can move the gradients at and beside Sb. In our tests it moved some heavy elements' by next to nothing, and Bi's in Bi₂Se₃ by over half."], "structure": {"cell": {"a": 6.897, "b": 3.611, "c": 15.541}, "sites": [["Pd", "4c", -0.0003, 0.25, 0.0663], ["Pd", "4c", 0.0641, 0.25, 0.7932], ["Pd", "4c", 0.1209, 0.25, 0.3474], ["Pd", "4c", 0.1326, 0.25, 0.55], ["Al", "4c", 0.254, 0.25, 0.9445], ["Sb", "4c", 0.2518, 0.25, 0.1871]], "relaxed_in": "r²SCAN", "starting_structure": "a calculated one from the Alexandria database"}, "values": {"sites": {"Sb": {"isomer_shift_mm_per_s": 0.93, "quadrupole_coupling_mm_per_s": -5.27, "Vzz_1e21_V_per_m2": 12.0, "asymmetry": 0.44, "Vzz_axis": "along b"}}}, "ground_state": {"method": "r²SCAN", "program": "dft", "energy_above_hull_meV_per_atom": 17, "magnetic_order": "none"}, "notes_on_the_results": {"notes": ["By Löwdin's projections, Sb's valence shell holds 1.58 s and 3.29 p electrons, of which the p orbital along the axis of Vzz holds 1.05 electrons, and the two across it 1.12 each on average. These counts move charge from anions to cations, so they compare only between sites with like neighbours, and to about 0.03 electron. In our tests an imbalance of under 0.2 electron followed the gradient poorly. In a few test crystals an s electron was worth about −19 mm/s of shift, and a p electron +1."]}, "run_times": {"this_property": ["r²SCAN single point with electric field gradients, 2 runs (24 atoms): 31 s (252 k-points) and 56 s (468 k-points) on 16 vCPUs (Intel Xeon).", "r²SCAN single point (24 atoms, 252 k-points): 48 s on 16 vCPUs (Intel Xeon).", "Together these used 36 vCPU-minutes."]}}